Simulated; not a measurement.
{"material": "amorphous SiO₂/largely crystalline HfO₂ with an oxide layer of Eu, at 3.6×10¹⁴ cations/cm²", "family": "thinner and thicker dipole layers between amorphous silica and largely crystalline hafnia", "design": {"dopant": "Eu", "codopant": null, "share": 50, "cations": 4}, "added_cations_1e14_per_cm2": {"Eu": 3.63}, "method": "Learned potentials made this structure. NEP89 quenched the two films, and PET-MAD relaxed them, and then, with every mass set to 25 u, melted the middle of the stack at 5000 K, held it at 3200 K for 4.5 ps, cooled it to 1400 K in 9 ps and then to 100 K, and relaxed it. r²SCAN in VASP at 420 eV (PAW, Γ point, dipole correction) then relaxed it for up to 12 steps, towards 0.12 eV/Å. Atoms tagged 0 stayed where the potentials put them, and those tagged 2 moved as one body. A threshold shift is the vacuum step of a blank, which is the same stack with a layer of HfO₂, less this stack's. The learned potential is poor for open 4f shells, so it melted Y in place of Eu, and only the DFT relaxation tells the two apart. There Eu is trivalent, with its 4f electrons held in the core, so their levels are left out of the gap. Our DFT code has no PAW file of Eu, Gd or Yb with 4f in the core, so VASP calculated these cells. The undoped ones are our DFT code's. The blank's layer has as many cations as this one. What HSE06 adds to the blank is taken from a blank with eight. No cell was tested for whether bonds still join the silica to the hafnia.", "check_against_measurements": "At this dose the method failed its check. With La, Al and Y, mean shifts from the blank were 0.165 V off, where predicting no shift gives 0.166, though the three came out in the measured order. From the stack with no layer, which wasn't the check's zero, they were 0.05 V off. The measured values were interpolated or scaled from other doses, and the other elements and quantities are unchecked at this one. No measured shift was compared for Eu.", "limits": "There is no silicon channel, gate metal or fixed charge, and the layer was put at the interface by hand. The potentials have no explicit long-range electrostatics. PET-MAD's energies favour large dipoles more than r²SCAN's do, so it probably exaggerates differences between layers. The slab's free faces can set its gap. The melt's height is fixed by an assumed volume for each oxide, which the added thickness mostly repeats.", "note": "This is one small glass. Its step scatters from glass to glass by 0.6 to 1.2 V, depending on the layer, so only the mean of many is a prediction. A state's shares are of its weight inside VASP's PAW spheres, and another division would give other shares.", "zero_of_the_shifts": "The blank only adds HfO₂ to HfO₂, which should shift nothing, yet its vacuum step lies 0.21 ± 0.05 V from that of the stack with no layer, for an unknown cause. So the zero of these shifts is unsure by about that much, and those from the blank were mostly more negative than the measured ones.", "threshold_shift_of_all_cells_V": {"mean": -0.26, "standard_error": 0.078, "cells": 127, "mean_from_the_stack_with_no_layer": -0.049}, "r2SCAN": {"vacuum_step_hafnia_less_silica_eV": -1.27, "slab_gap_eV": 4.275, "highest_filled_state_shares": {"O": 0.9, "Si": 0.0, "Hf": 0.06, "Eu": 0.04}, "lowest_empty_state_shares": {"O": 0.14, "Si": 0.0, "Hf": 0.85, "Eu": 0.01}, "threshold_shift_V": 0.283, "largest_force_left_eV_per_angstrom": 0.137, "dopants": {"Eu": {"effective_coordination_number": 4.49, "oxygen_bond_angstrom": 2.265, "share_of_its_oxygens_on_Si": 0.6, "share_of_its_oxygens_on_Hf": 0.53}}, "Si_O_Si_bridges": 42, "oxygens_on_one_Si": 12, "O_O_bonds": 0}, "structure_from_the_learned_potentials": {"cell_angstrom": [10.5, 10.5, 28.0], "elements": "O O Si O O O O O O Si Si O Si Si Si O O O Si O O O Si O O O Si Si O O Si O O O Si O Si O O Si O O O O O Si O Si O Si Si O O Si Si Si O O O O O Si O O O O Si Si O O O O Hf Hf O Hf O O Hf O Hf O O Hf Hf O Hf O Hf O O O O O O Hf O O O O O Hf O Hf O O Hf Hf O O Hf O O O O O O O O O Hf O O O O Hf O O Hf Hf Hf O O Hf O Hf Hf O O O O O Hf O Eu O O O O O Eu Eu O Eu", "tags": "1000010001111101010001000001111010010001110111011001110010010001001010101112121211112221212222111111221111212121222121221211221211112222222211221111111111", "positions_angstrom": [[5.293, 4.24, 10.224], [2.27, 1.735, 8.477], [4.449, 5.534, 6.279], [8.019, 7.15, 5.286], [8.524, 3.012, 6.511], [1.87, 0.243, 16.727], [5.318, 6.712, 5.538], [0.569, 9.319, 8.727], [6.514, 10.289, 7.777], [2.815, 0.753, 9.653], [2.056, 7.819, 12.049], [5.714, 8.502, 9.809], [0.954, 1.473, 11.633], [10.233, 9.775, 13.128], [6.81, 8.898, 8.594], [9.45, 3.648, 14.072], [5.598, 1.404, 5.914], [8.314, 9.05, 9.221], [6.651, 0.181, 6.179], [6.735, 7.722, 7.484], [9.37, 0.597, 7.93], [3.906, 1.536, 10.59], [8.494, 4.187, 7.624], [1.124, 5.967, 8.402], [9.398, 8.479, 6.977], [2.342, 7.92, 7.255], [1.857, 1.486, 6.889], [9.823, 3.76, 10.296], [1.636, 0.356, 10.692], [1.21, 8.927, 12.943], [8.363, 4.303, 12.964], [7.057, 4.287, 8.324], [2.021, 6.486, 12.947], [2.818, 5.676, 6.185], [5.484, 4.293, 8.669], [2.162, 2.134, 12.494], [4.62, 2.615, 6.412], [8.17, 0.663, 5.742], [8.886, 5.684, 7.207], [4.983, 8.013, 11.208], [9.107, 8.902, 12.496], [4.763, 6.405, 11.362], [1.88, 10.378, 6.657], [3.495, 8.596, 11.727], [0.304, 2.553, 10.662], [1.406, 5.896, 9.984], [4.791, 5.529, 7.874], [2.35, 1.401, 15.557], [5.852, 8.492, 12.453], [1.972, 9.331, 7.89], [1.638, 6.504, 6.936], [0.129, 5.142, 10.615], [10.26, 9.981, 14.731], [4.163, 4.925, 11.136], [9.27, 1.555, 6.607], [6.573, 7.714, 5.864], [1.494, 7.402, 10.581], [0.367, 1.914, 6.33], [4.869, 4.063, 5.679], [4.065, 3.793, 12.326], [4.868, 2.918, 8.013], [9.285, 6.987, 6.325], [3.149, 9.836, 8.882], [8.618, 3.775, 11.392], [9.59, 3.572, 8.652], [6.321, 9.27, 5.392], [3.751, 2.155, 12.115], [9.541, 9.507, 8.233], [10.332, 0.778, 12.524], [3.066, 2.214, 6.092], [2.753, 5.054, 10.346], [0.346, 6.641, 5.934], [9.491, 2.317, 15.787], [10.426, 6.921, 17.354], [10.413, 0.577, 19.113], [3.289, 0.783, 21.176], [8.584, 6.01, 17.135], [8.538, 9.874, 20.698], [3.442, 7.238, 17.299], [6.787, 7.469, 22.711], [4.86, 9.991, 18.525], [3.612, 2.378, 15.583], [0.092, 7.243, 15.303], [1.518, 9.082, 15.287], [10.288, 6.03, 21.188], [3.284, 4.656, 22.661], [8.542, 3.366, 22.284], [4.763, 1.396, 13.119], [5.04, 8.617, 22.282], [5.241, 8.158, 17.677], [1.54, 7.146, 20.895], [5.037, 1.901, 20.891], [5.039, 7.148, 20.893], [3.286, 9.906, 22.644], [6.606, 6.932, 15.155], [7.096, 0.116, 16.13], [0.945, 2.217, 15.395], [10.361, 5.586, 19.021], [8.944, 0.684, 16.929], [4.917, 5.674, 17.017], [10.287, 7.468, 22.71], [3.289, 6.029, 21.188], [1.523, 8.281, 17.147], [5.068, 4.413, 18.565], [1.637, 5.703, 17.002], [3.241, 0.596, 19.076], [6.788, 6.033, 21.185], [8.394, 4.527, 18.54], [10.292, 2.216, 22.704], [3.395, 8.156, 15.373], [8.539, 8.62, 22.282], [7.756, 8.832, 17.17], [8.544, 4.625, 20.705], [1.543, 1.9, 20.886], [1.534, 9.872, 20.697], [7.381, 1.993, 15.344], [6.791, 9.912, 22.654], [6.787, 0.237, 18.968], [5.044, 9.873, 20.698], [10.293, 4.658, 22.662], [1.576, 9.869, 18.583], [3.289, 2.213, 22.711], [5.175, 0.132, 16.589], [3.356, 3.366, 18.394], [5.034, 4.622, 20.705], [5.038, 3.365, 22.286], [3.221, 8.631, 18.79], [6.789, 4.659, 22.656], [1.807, 4.513, 18.59], [6.743, 6.993, 17.025], [8.75, 9.989, 18.591], [3.229, 5.875, 19.06], [8.537, 7.149, 20.893], [10.29, 0.781, 21.178], [6.788, 2.219, 22.707], [1.539, 8.616, 22.282], [6.788, 0.783, 21.179], [3.291, 7.466, 22.714], [10.288, 9.91, 22.653], [8.54, 1.9, 20.891], [6.748, 3.435, 18.162], [6.766, 5.87, 19.04], [1.541, 3.365, 22.284], [1.539, 4.621, 20.702], [7.62, 7.751, 13.478], [6.811, 9.702, 14.484], [2.636, 0.157, 14.467], [9.654, 3.464, 17.35], [10.129, 8.506, 18.601], [8.898, 5.869, 13.039], [5.531, 2.921, 14.577], [4.653, 9.639, 14.098], [6.843, 4.117, 13.376], [0.36, 5.597, 14.001]]}, "structure_after_r2SCAN": {"cell_angstrom": [10.5, 10.5, 28.0], "elements": "O O Si O O O O O O Si Si O Si Si Si O O O Si O O O Si O O O Si Si O O Si O O O Si O Si O O Si O O O O O Si O Si O Si Si O O Si Si Si O O O O O Si O O O O Si Si O O O O Hf Hf O Hf O O Hf O Hf O O Hf Hf O Hf O Hf O O O O O O Hf O O O O O Hf O Hf O O Hf Hf O O Hf O O O O O O O O O Hf O O O O Hf O O Hf Hf Hf O O Hf O Hf Hf O O O O O Hf O Eu O O O O O Eu Eu O Eu", "tags": "1000010001111101010001000001111010010001110111011001110010010001001010101112121211112221212222111111221111212121222121221211221211112222222211221111111111", "positions_angstrom": [[5.312, 4.289, 10.222], [2.27, 1.735, 8.477], [4.449, 5.534, 6.279], [8.019, 7.15, 5.286], [8.524, 3.012, 6.511], [2.092, 0.4, 16.641], [5.318, 6.712, 5.538], [0.569, 9.319, 8.727], [6.514, 10.289, 7.777], [2.848, 0.765, 9.65], [2.134, 7.883, 12.022], [5.714, 8.517, 9.77], [1.036, 1.543, 11.637], [10.367, 9.853, 13.134], [6.81, 8.898, 8.594], [9.608, 3.681, 13.996], [5.598, 1.404, 5.914], [8.315, 9.041, 9.215], [6.651, 0.181, 6.179], [6.735, 7.722, 7.484], [9.37, 0.597, 7.93], [3.96, 1.568, 10.554], [8.494, 4.187, 7.624], [1.124, 5.967, 8.402], [9.398, 8.479, 6.977], [2.342, 7.92, 7.255], [1.857, 1.486, 6.889], [9.877, 3.785, 10.275], [1.687, 0.388, 10.712], [1.335, 8.994, 12.939], [8.565, 4.42, 12.93], [7.057, 4.287, 8.324], [2.192, 6.54, 12.908], [2.818, 5.676, 6.185], [5.484, 4.293, 8.669], [2.266, 2.229, 12.447], [4.62, 2.615, 6.412], [8.17, 0.663, 5.742], [8.886, 5.684, 7.207], [5.025, 8.063, 11.186], [9.265, 9.02, 12.416], [4.847, 6.458, 11.393], [1.88, 10.378, 6.657], [3.553, 8.66, 11.653], [0.368, 2.589, 10.644], [1.438, 5.944, 9.984], [4.791, 5.529, 7.874], [2.517, 1.535, 15.443], [5.94, 8.577, 12.379], [1.972, 9.331, 7.89], [1.638, 6.504, 6.936], [0.178, 5.163, 10.59], [10.412, 10.029, 14.742], [4.209, 5.003, 11.146], [9.27, 1.555, 6.607], [6.573, 7.714, 5.864], [1.514, 7.451, 10.578], [0.367, 1.914, 6.33], [4.869, 4.063, 5.679], [4.144, 3.868, 12.324], [4.868, 2.918, 8.013], [9.285, 6.987, 6.325], [3.149, 9.836, 8.882], [8.682, 3.83, 11.375], [9.59, 3.572, 8.652], [6.321, 9.27, 5.392], [3.854, 2.229, 12.072], [9.541, 9.507, 8.233], [10.457, 0.884, 12.597], [3.066, 2.214, 6.092], [2.808, 5.135, 10.341], [0.346, 6.641, 5.934], [9.691, 2.438, 15.684], [10.741, 7.102, 17.318], [10.739, 0.75, 19.016], [3.629, 0.958, 21.066], [8.907, 6.228, 17.093], [8.879, 10.05, 20.587], [3.762, 7.436, 17.204], [7.128, 7.645, 22.6], [5.184, 10.195, 18.415], [3.767, 2.52, 15.476], [0.392, 7.395, 15.29], [1.722, 9.2, 15.241], [10.629, 6.206, 21.077], [3.625, 4.832, 22.551], [8.882, 3.541, 22.174], [4.925, 1.499, 13.037], [5.38, 8.793, 22.171], [5.543, 8.392, 17.495], [1.88, 7.322, 20.785], [5.378, 2.076, 20.78], [5.379, 7.324, 20.782], [3.627, 10.082, 22.534], [6.942, 7.011, 15.128], [7.413, 0.19, 15.992], [1.132, 2.374, 15.285], [10.705, 5.743, 18.929], [9.197, 0.857, 16.861], [5.226, 5.895, 16.954], [10.627, 7.644, 22.6], [3.629, 6.205, 21.077], [1.835, 8.431, 17.116], [5.394, 4.628, 18.478], [1.935, 5.847, 16.886], [3.57, 0.778, 18.968], [7.128, 6.208, 21.074], [8.715, 4.719, 18.434], [10.633, 2.391, 22.594], [3.603, 8.293, 15.288], [8.879, 8.796, 22.172], [8.07, 8.995, 17.115], [8.884, 4.8, 20.594], [1.883, 2.076, 20.775], [1.874, 10.047, 20.587], [7.645, 2.055, 15.189], [7.131, 10.088, 22.543], [7.103, 0.415, 18.894], [5.384, 10.048, 20.588], [10.634, 4.834, 22.551], [1.897, 10.045, 18.496], [3.629, 2.388, 22.6], [5.504, 0.334, 16.46], [3.712, 3.59, 18.292], [5.374, 4.798, 20.595], [5.378, 3.541, 22.175], [3.572, 8.84, 18.68], [7.129, 4.834, 22.545], [2.158, 4.709, 18.498], [7.052, 7.177, 16.978], [9.06, 10.176, 18.5], [3.55, 6.085, 18.964], [8.878, 7.324, 20.783], [10.631, 0.956, 21.067], [7.129, 2.394, 22.596], [1.879, 8.791, 22.172], [7.129, 0.959, 21.068], [3.631, 7.642, 22.603], [10.628, 10.086, 22.542], [8.88, 2.075, 20.78], [7.056, 3.666, 18.03], [7.087, 6.061, 18.949], [1.882, 3.54, 22.173], [1.879, 4.796, 20.592], [7.784, 7.732, 13.297], [7.081, 9.75, 14.381], [2.764, 0.287, 14.362], [9.859, 3.672, 17.176], [10.436, 8.695, 18.524], [9.243, 5.925, 13.018], [5.752, 3.043, 14.534], [4.87, 9.791, 14.037], [7.029, 4.396, 13.361], [0.683, 5.564, 14.153]]}, "run_times": ["melt and quench of 2 cells with the learned potential PET-MAD, 64 runs (154 atoms): 1,886 to 5,614 s each on 4 vCPUs (AMD EPYC, Intel Xeon).", "r²SCAN relaxation in VASP, 127 runs (154 atoms): 874 to 3,984 s each on 16 vCPUs (AMD EPYC, Intel Xeon).", "HSE06 single point in VASP, 4 runs (154 atoms): 1,485 to 1,872 s each on 16 vCPUs (AMD EPYC, Intel Xeon)."]}